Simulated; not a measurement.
{"fragment": "MoO2Cl", "formula": "MoO2Cl", "face": "Mo₃Si(110)", "about": "Part of a network of reactions for the thermal atomic layer deposition of Mo3Si on itself. The slab was cut from the crystal at rev-vdW-DF2's lattice (a = 4.891 Å), and is 6.7 Å thick, with its lowest 44% of atoms held and Si outermost. In rev-vdW-DF2 it had the lowest surface energy of 15 endings of 5 low-index faces that aren't polar, each in its smallest cell, at chemical potentials midway between those of the film's equilibria with its two neighbouring solids. In rev-vdW-DF2's tests of this slab with Cl, CO and an adatom, a finer k-mesh than the energies' moved an energy of adsorption by up to 0.008 eV (0.5%), a wider cell (where the site was the same) by 0.005 eV (0.3%), and more held layers by 0.05 eV (3.1%), where the percentages are of those energies' mean size.", "method": "Plane-wave PAW DFT. rev-vdW-DF2 made the structures and vibrations, from starts that learned potentials proposed, and r²SCAN+rVV10, optB88-vdW and RPBE are single points on those structures. optB88-vdW is close kin to rev-vdW-DF2, so their agreement shows little, and RPBE has no dispersion, so it binds large fragments too weakly. A star marks what is adsorbed. Each fragment is alone in its cell on a clean face, where a film that grows is crowded and rough. Energies are electronic, with no zero-point energy unless they say so. The slab is Mo48Si24, with its lowest 32 atoms held, in a cell of 1.35 nm² by 22.5 Å, with a dipole correction. Its k-mesh is 2×2 shifted for structures and 3×3 shifted for energies, which are extrapolated from a Gaussian smearing of 0.2 eV. Each energy had a search for lower electronic states. rev-vdW-DF2's also tested for a magnet, and the other methods have spin only where it found one. Free molecules and solids were relaxed in rev-vdW-DF2 too, in cells and meshes of their own, and each method has one cutoff for them and the slab. Atoms count as bonded within 1.22 times the sum of their covalent radii plus 0.1 Å, and hollows of different stacking aren't told apart. Wavenumbers are with the slab held still, so by the reduced mass the stretch of a bond to one of its atoms is too low, by up to about half where that atom is much the lighter.", "search": "The learned potential PET-MAD relaxed 112 starts, which were made by docking it at random sites. It then tried 64 changes to the lowest. Another learned potential relaxed 144 more starts. DFT relaxed 5 of the proposed structures.", "known_errors": ["Against 9 binding energies of H, O and small molecules on Ru, Rh and Ir, derived from measurements, the mean absolute error was 0.33 eV (29% of the mean size) in rev-vdW-DF2, 0.49 (43%) in r²SCAN+rVV10, 0.33 (29%) in optB88-vdW and 0.29 (25%) in RPBE. In rev-vdW-DF2, all of them were too strong. RPBE's error is mostly that of NH₃ and two alkanes, which it binds too weakly or not at all. In rev-vdW-DF2, 7 differences between them of over 0.2 eV (0.61 on average) were 25% off, and 100% had the right sign. So rev-vdW-DF2 missed our pass mark (0.2 eV and 25%, with differences under 50% off and 85% right in sign). Trends between faces are barely tested. No measured case had a halogen, a precursor or a large ligand, or was on Mo or a compound.", "In all 26 whole reactions that were checked against tabulated enthalpies (of metal halides, carbonyls and RuO₄), all four methods put the way from the gaseous precursor to the film too far uphill, by a mean 1.6 to 1.9 eV a molecule (47% to 57% of the mean size). Their spread doesn't show this error, and how it's shared among the steps is unknown.", "A random 75 early fragments were searched again, about three times as hard and from another seed. In rev-vdW-DF2 that found a state over 0.1 eV lower (3% of a mean formation energy) in 6 of them, by at most 0.8 eV. The larger ones among them had had about 50 to 65 starts on PET-MAD, where later ones have 112."], "first_starts_that_became_something_else_on_PET-MAD": {"MoO2* + Cl*": 2, "MoOCl* + O*": 2}, "adsorption_energy_eV": {"reaction": "MoO2Cl(g) → MoO2Cl*", "unpaired_electrons_in_the_gas": 1, "rev-vdW-DF2": -4.31, "r²SCAN+rVV10": -4.52, "optB88-vdW": -4.26, "RPBE": -2.93, "range": "1.59 eV, 40% of their mean size (0.26 eV without RPBE)", "signs": "agree"}, "formation_energy_eV": {"reaction": "Mo(solid) + HCl(g) + 2 H2O(g) → MoO2Cl* + 2.5 H2(g)", "rev-vdW-DF2": -2.53, "r²SCAN+rVV10": -2.57, "optB88-vdW": -2.8, "RPBE": -1.63, "range": "1.17 eV, 49% of their mean size (0.27 eV without RPBE)", "signs": "agree"}, "desorption": {"about": "Whole, by detailed balance with an ideal gas, assuming that every collision sticks with no barrier, on 15 sites a nm². It may react sooner. The adsorbate's atoms vibrate harmonically on a rigid slab, with imaginary modes and those under 50 cm⁻¹ raised to that, which understates the entropy of what is loosely bound.", "°C": [200, 300, 400], "rev-vdW-DF2_zero_point_change_on_adsorbing_eV": 0.04, "free_energy_of_adsorption_at_10_Pa_eV": {"rev-vdW-DF2": [-2.82, -2.52, -2.22], "r²SCAN+rVV10": [-3.03, -2.73, -2.43], "optB88-vdW": [-2.77, -2.47, -2.18], "RPBE": [-1.44, -1.14, -0.84]}, "log10_rate_constant_per_s": {"rev-vdW-DF2": [-26.2, -18.4, -12.9], "r²SCAN+rVV10": [-28.4, -20.2, -14.5], "optB88-vdW": [-25.7, -18.0, -12.6], "RPBE": [-11.5, -6.3, -2.6], "range": [16.9, 13.9, 11.9], "range_without_RPBE": [2.7, 2.2, 1.9]}}, "in_rev-vdW-DF2": {"bonded": "Mo to 3 Mo and 2 Si; O to 1 Mo and 1 Si; O to 1 Si", "bonds_to_the_slab_Å": {"Mo1–Si(s)": [2.48, 2.7], "Mo1–Mo(s)": [2.7, 2.87, 3.1], "O3–Si(s)": [1.72], "O3–Mo(s)": [2.21], "O4–Si(s)": [1.74]}, "own_bonds_Å": {"Mo1–Cl2": 2.35, "Mo1–O3": 2.02, "Mo1–O4": 1.88}, "bader_charge_e": -1.82, "bader_charges_e": {"Mo1": 1.27, "Cl2": -0.53, "O3": -1.32, "O4": -1.24}, "work_function_eV": {"clean": 4.7, "with_it": 5.33}, "d_band_centre_of_the_bonded_atoms_when_clean_eV": -0.36, "largest_move_of_a_slab_atom_Å": 0.18, "wavenumbers_cm-1": "47 77 142 148 173 229 305 335 442 463 555 637", "poses_and_their_eV_above_it_on_the_structures_mesh": [["Mo to 3 Mo and 2 Si; O to 1 Mo and 1 Si; O to 1 Si", 0.0], ["Mo to 2 Mo and 1 Si; O to 1 Mo and 1 Si; O to 1 Mo", 0.27], ["Mo to 3 Mo and 2 Si; Cl to 1 Mo; O to 1 Mo and 1 Si", 0.36], ["Mo to 2 Mo and 1 Si; O to 1 Mo (×2)", 0.44], ["Mo to 2 Mo and 1 Si; Cl to 1 Mo; O to 1 Mo and 1 Si", 0.62]], "structure_Å": "Mo1 0.00 0.00 1.10; Cl2 -0.34 1.46 2.92; O3 -2.00 -0.29 1.16; O4 1.12 -1.41 1.63; Mo(s) -0.99 1.24 -1.56; Mo(s) 1.02 -0.20 -1.57; Mo(s) -1.46 -1.50 -0.61; Si(s) 1.04 2.00 0.07; Si(s) 0.99 -2.32 0.16; Si(s) -3.09 0.50 0.08"}, "run_times": ["a search for a fragment's poses with the learned potential PET-MAD (76 atoms): 506 s on 16 vCPUs (AMD EPYC).", "relaxations with a learned potential, and not DFT (76 atoms): 19 s on one shared H100.", "rev-vdW-DF2 relaxation of a slab, 6 runs (72 to 76 atoms): 31 to 304 s each on 16 vCPUs (AMD EPYC, Intel Xeon).", "rev-vdW-DF2 single point on a slab, with a search for lower electronic states, 3 runs (72 to 76 atoms): 19 to 318 s each on 16 vCPUs (AMD EPYC).", "r²SCAN+rVV10 single point on a slab, with a search for lower electronic states, 2 runs (72 to 76 atoms): 95 to 184 s each on 16 vCPUs (AMD EPYC).", "optB88-vdW single point on a slab, with a search for lower electronic states, 2 runs (72 to 76 atoms): 30 to 56 s each on 16 vCPUs (AMD EPYC).", "RPBE single point on a slab, with a search for lower electronic states, 2 runs (72 to 76 atoms): 39 to 57 s each on 16 vCPUs (AMD EPYC).", "rev-vdW-DF2 force constants of an adsorbate by finite differences in the DFT code (76 atoms): 418 s on 16 vCPUs (AMD EPYC)."]}